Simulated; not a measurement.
{"material": "amorphous SiO₂/largely crystalline HfO₂ with an oxide layer of 75% Ti and 25% Ce", "family": "dipole layers between amorphous silica and largely crystalline hafnia", "design": {"dopant": "Ti", "codopant": "Ce", "share": 25}, "added_cations_1e14_per_cm2": {"Ce": 1.81, "Ti": 5.44}, "method": "Learned potentials made this structure. NEP89 quenched the two films, and PET-MAD relaxed them, and then, with every mass set to 25 u, melted the middle of the stack at 5000 K, held it at 3200 K for 4.5 ps, cooled it to 1400 K in 9 ps and then to 100 K, and relaxed it. r²SCAN at 500 eV (PAW, Γ point, dipole correction) then relaxed it for up to 12 steps, towards 0.12 eV/Å. Atoms tagged 0 stayed where the potentials put them, and those tagged 2 moved as one body. The undoped stacks' and crystalline oxides' values were calculated beforehand in the DFT code, with the same PAW files. A threshold shift is the vacuum step of a blank, which is the same stack with a layer of HfO₂, less this stack's.", "check_against_measurements": "This method missed its check: for six elements, differences between mean shifts were 0.32 V off, where 0.25 was allowed and predicting no change gives 0.44. That supports a large change's direction, and not its size. The other quantities are unchecked. No measured shift was compared for Ce. Measured with Ti alone, in other stacks: about +0.25 V for 1 nm of its oxide (Maeng et al., Applied Physics Letters 96, 082905, 2010).", "limits": "There is no silicon channel, gate metal or fixed charge, and the layer was put at the interface by hand. The potentials have no explicit long-range electrostatics. PET-MAD's energies favour large dipoles more than r²SCAN's do, so it probably exaggerates differences between layers. The slab's free faces can set its gap. The melt's height is fixed by an assumed volume for each oxide, which the added thickness mostly repeats.", "note": "This is one small glass. Its step scatters from glass to glass by 0.6 to 1.2 V, depending on the layer, so only the mean of many is a prediction. A state's shares are as the DFT code divides it among the atoms, and another division would give other shares.", "zero_of_the_shifts": "The blank only adds HfO₂ to HfO₂, which should shift nothing, yet its vacuum step lies 0.26 ± 0.05 V from that of the stack with no layer, for an unknown cause. So the zero of these shifts is unsure by about that much, and those from the blank were mostly more negative than the measured ones.", "threshold_shift_of_all_cells_V": {"mean": -0.278, "standard_error": 0.061, "cells": 122, "mean_from_the_stack_with_no_layer": -0.015}, "r2SCAN": {"vacuum_step_hafnia_less_silica_eV": -0.839, "slab_gap_eV": 1.101, "highest_filled_state_shares": {"O": 0.92, "Si": 0.0, "Hf": 0.06, "Ce": 0.01, "Ti": 0.01}, "lowest_empty_state_shares": {"O": 0.03, "Si": 0.0, "Hf": 0.0, "Ce": 0.97, "Ti": 0.0}, "threshold_shift_V": -0.838, "largest_force_left_eV_per_angstrom": 0.302, "dopants": {"Ce": {"effective_coordination_number": 4.62, "oxygen_bond_angstrom": 2.23, "share_of_its_oxygens_on_Si": 0.4, "share_of_its_oxygens_on_Hf": 0.5}, "Ti": {"effective_coordination_number": 4.19, "oxygen_bond_angstrom": 1.855, "share_of_its_oxygens_on_Si": 0.29, "share_of_its_oxygens_on_Hf": 0.62}}, "Si_O_Si_bridges": 41, "oxygens_on_one_Si": 14, "O_O_bonds": 0}, "structure_from_the_learned_potentials": {"cell_angstrom": [10.5, 10.5, 29.0], "elements": "O O O O Si O O Si Si Si O O Si O O O O Si Si O O O O O Si Si O Si O O O O O Si Si Si O Si Si Si Si O O O O O O Si O O O O O O O O O O Si Si Si O O Si O O Si O O O Si O O O Hf O O Hf O O O Hf O O Hf O Hf Hf O O O O Hf Hf Hf O O O Hf Hf O O O O O O O Hf Hf Hf Hf O O Hf Hf O O O O Hf O O Hf Hf O Hf O Hf O O O Hf O O O O O O Hf O O O O O O Ce O Ce O O Ti O O Ti O Ti O O Ti O O Ti O O O O Ti O", "tags": "010010111110011101101110100110101000000001110010011010100001000001101110212112121222212221121112211222222211111112221111121121121212121222221211111111111111111111111111", "positions_angstrom": [[6.782, 2.084, 7.405], [9.414, 8.611, 10.508], [2.41, 1.189, 8.202], [6.141, 0.869, 5.165], [1.416, 5.976, 12.167], [6.708, 7.78, 6.434], [5.216, 7.527, 12.073], [9.924, 2.402, 10.928], [10.078, 5.068, 9.71], [6.627, 8.195, 11.706], [3.208, 3.124, 12.443], [4.824, 8.987, 5.286], [7.979, 6.825, 6.852], [4.966, 1.244, 12.19], [4.765, 5.983, 9.915], [0.832, 5.405, 10.733], [10.348, 5.186, 8.087], [2.923, 0.217, 9.487], [8.461, 7.537, 9.746], [9.706, 1.882, 7.808], [0.974, 2.844, 11.149], [7.893, 7.79, 12.624], [8.92, 6.075, 10.219], [5.014, 4.557, 7.602], [5.474, 0.351, 10.935], [10.426, 5.354, 6.472], [1.465, 5.712, 6.02], [1.285, 4.621, 15.094], [2.118, 9.346, 9.248], [2.702, 5.34, 8.298], [9.418, 3.623, 9.994], [10.083, 3.88, 5.915], [2.693, 1.202, 10.722], [9.359, 0.531, 8.642], [7.016, 2.098, 5.792], [4.957, 0.007, 5.894], [5.346, 5.989, 5.344], [6.513, 0.741, 8.262], [1.21, 9.049, 7.926], [5.143, 7.518, 5.953], [9.977, 2.309, 6.261], [6.928, 7.815, 10.163], [7.684, 8.037, 17.722], [1.277, 5.073, 13.531], [9.336, 6.486, 5.976], [7.905, 10.429, 8.281], [4.361, 10.086, 10.032], [2.366, 6.455, 7.171], [0.948, 1.643, 5.926], [6.507, 9.846, 11.736], [6.231, 1.218, 9.792], [7.331, 5.355, 7.041], [9.12, 10.138, 16.658], [8.602, 1.874, 5.452], [3.535, 3.621, 9.875], [1.222, 7.476, 7.716], [6.362, 3.542, 5.392], [3.753, 7.246, 6.817], [2.174, 0.802, 6.606], [4.573, 6.129, 11.543], [5.979, 4.816, 6.322], [10.334, 9.829, 8.201], [5.356, 10.391, 7.491], [4.13, 4.898, 8.919], [1.809, 9.721, 6.578], [3.005, 6.191, 11.927], [2.594, 2.809, 10.989], [3.577, 0.885, 5.786], [9.68, 0.98, 10.153], [5.398, 4.911, 12.191], [8.416, 8.711, 16.353], [8.545, 7.534, 8.172], [7.618, 5.676, 22.008], [0.464, 4.778, 18.587], [2.366, 6.795, 22.305], [2.34, 6.935, 20.187], [1.867, 0.648, 13.642], [9.368, 1.543, 22.306], [9.355, 7.506, 20.007], [7.615, 8.202, 21.816], [0.887, 7.229, 18.116], [4.116, 4.211, 23.405], [4.108, 2.955, 21.822], [5.866, 8.168, 23.768], [2.365, 1.546, 22.306], [5.762, 4.295, 20.017], [5.868, 6.794, 22.3], [4.115, 9.46, 23.403], [2.368, 5.361, 23.835], [10.255, 4.781, 15.713], [2.624, 9.371, 19.525], [0.613, 8.201, 21.819], [7.425, 8.403, 19.738], [9.384, 0.846, 18.243], [4.272, 3.124, 19.591], [5.869, 5.359, 23.828], [0.614, 2.952, 21.824], [5.95, 7.043, 20.123], [5.833, 0.437, 18.545], [5.867, 1.544, 22.305], [9.367, 2.916, 23.776], [2.364, 8.168, 23.774], [5.866, 0.108, 23.831], [2.367, 0.11, 23.832], [4.116, 0.429, 22.012], [7.616, 2.952, 21.82], [0.272, 10.112, 18.997], [7.412, 3.34, 19.68], [5.743, 2.669, 16.231], [0.776, 3.118, 19.703], [4.25, 8.06, 19.51], [4.622, 3.947, 17.46], [9.37, 2.12, 20.072], [0.616, 9.457, 23.403], [7.617, 9.456, 23.401], [9.367, 0.106, 23.833], [6.671, 2.286, 14.084], [1.856, 0.309, 16.408], [5.948, 0.551, 16.449], [2.264, 0.516, 18.386], [7.262, 8.999, 15.234], [7.617, 0.427, 22.014], [5.027, 3.32, 13.256], [5.346, 9.012, 15.836], [9.365, 8.165, 23.771], [0.76, 8.374, 19.742], [2.594, 4.285, 19.644], [7.618, 4.21, 23.401], [5.798, 1.708, 20.238], [9.365, 5.359, 23.83], [9.664, 9.927, 13.147], [0.617, 4.208, 23.408], [2.335, 1.767, 20.18], [5.865, 2.919, 23.773], [6.71, 2.326, 18.062], [0.617, 0.425, 22.013], [0.618, 5.674, 22.014], [2.365, 2.919, 23.778], [9.368, 6.793, 22.301], [4.108, 8.204, 21.818], [4.681, 9.17, 17.752], [4.115, 5.678, 22.013], [9.131, 2.71, 17.461], [4.853, 4.32, 14.97], [7.827, 10.369, 19.078], [8.112, 0.812, 13.588], [4.302, 9.629, 14.279], [9.377, 6.132, 17.703], [5.67, 9.49, 19.985], [9.702, 1.768, 14.956], [9.058, 3.32, 15.842], [9.422, 7.508, 16.004], [0.824, 1.921, 18.145], [3.69, 0.658, 13.611], [1.619, 3.035, 15.222], [2.115, 5.843, 18.643], [8.263, 4.984, 18.979], [4.044, 1.472, 18.26], [9.633, 8.364, 12.307], [4.221, 1.862, 14.774], [2.338, 5.41, 16.083], [4.22, 5.479, 16.342], [3.77, 6.454, 18.116], [4.998, 7.016, 15.831], [7.392, 3.884, 15.935], [9.032, 2.205, 12.258], [1.098, 1.309, 15.12], [0.615, 7.339, 12.517]]}, "structure_after_r2SCAN": {"cell_angstrom": [10.5, 10.5, 29.0], "elements": "O O O O Si O O Si Si Si O O Si O O O O Si Si O O O O O Si Si O Si O O O O O Si Si Si O Si Si Si Si O O O O O O Si O O O O O O O O O O Si Si Si O O Si O O Si O O O Si O O O Hf O O Hf O O O Hf O O Hf O Hf Hf O O O O Hf Hf Hf O O O Hf Hf O O O O O O O Hf Hf Hf Hf O O Hf Hf O O O O Hf O O Hf Hf O Hf O Hf O O O Hf O O O O O O Hf O O O O O O Ce O Ce O O Ti O O Ti O Ti O O Ti O O Ti O O O O Ti O", "tags": "010010111110011101101110100110101000000001110010011010100001000001101110212112121222212221121112211222222211111112221111121121121212121222221211111111111111111111111111", "positions_angstrom": [[6.782, 2.084, 7.405], [9.35, 8.613, 10.536], [2.41, 1.189, 8.202], [6.141, 0.869, 5.165], [1.316, 6.076, 12.065], [6.708, 7.78, 6.434], [5.083, 7.695, 11.979], [9.831, 2.426, 10.897], [9.972, 5.088, 9.677], [6.541, 8.288, 11.666], [3.176, 3.169, 12.361], [4.824, 8.987, 5.286], [7.979, 6.825, 6.852], [5.112, 1.509, 12.145], [4.7, 6.081, 9.833], [0.73, 5.49, 10.654], [10.348, 5.186, 8.087], [2.908, 0.245, 9.508], [8.393, 7.563, 9.746], [9.706, 1.882, 7.808], [0.901, 2.9, 11.069], [7.779, 7.784, 12.572], [8.785, 6.068, 10.183], [5.014, 4.557, 7.602], [5.498, 0.495, 10.948], [10.426, 5.354, 6.472], [1.465, 5.712, 6.02], [0.911, 4.787, 14.929], [2.139, 9.359, 9.245], [2.702, 5.34, 8.298], [9.318, 3.643, 9.963], [10.083, 3.88, 5.915], [2.639, 1.225, 10.768], [9.359, 0.531, 8.642], [7.016, 2.098, 5.792], [4.957, 0.007, 5.894], [5.346, 5.989, 5.344], [6.513, 0.741, 8.262], [1.21, 9.049, 7.926], [5.143, 7.518, 5.953], [9.977, 2.309, 6.261], [6.862, 7.912, 10.121], [7.181, 8.299, 17.34], [1.132, 5.106, 13.353], [9.336, 6.486, 5.976], [7.905, 10.429, 8.281], [4.364, 10.212, 10.075], [2.366, 6.455, 7.171], [0.948, 1.643, 5.926], [6.474, 9.936, 11.74], [6.271, 1.278, 9.769], [7.331, 5.355, 7.041], [8.568, 10.431, 16.204], [8.602, 1.874, 5.452], [3.527, 3.614, 9.838], [1.222, 7.476, 7.716], [6.362, 3.542, 5.392], [3.753, 7.246, 6.817], [2.174, 0.802, 6.606], [4.475, 6.291, 11.442], [5.979, 4.816, 6.322], [10.334, 9.829, 8.201], [5.356, 10.391, 7.491], [4.13, 4.898, 8.919], [1.809, 9.721, 6.578], [2.909, 6.273, 11.82], [2.516, 2.861, 10.921], [3.577, 0.885, 5.786], [9.698, 0.986, 10.142], [5.356, 5.093, 12.056], [7.899, 8.956, 15.983], [8.545, 7.534, 8.172], [7.068, 6.034, 21.662], [-0.044, 5.018, 18.071], [1.816, 7.153, 21.958], [1.773, 7.242, 19.805], [1.569, 1.08, 13.445], [8.818, 1.901, 21.959], [8.802, 7.815, 19.716], [7.065, 8.56, 21.469], [0.275, 7.486, 17.75], [3.566, 4.569, 23.058], [3.558, 3.313, 21.475], [5.316, 8.526, 23.421], [1.815, 1.904, 21.96], [5.222, 4.644, 19.682], [5.318, 7.152, 21.953], [3.565, 9.818, 23.056], [1.818, 5.719, 23.488], [9.812, 4.953, 15.278], [2.058, 9.688, 19.246], [0.063, 8.559, 21.472], [6.907, 8.675, 19.388], [8.825, 1.151, 17.876], [3.711, 3.484, 19.286], [5.319, 5.718, 23.482], [0.064, 3.31, 21.477], [5.402, 7.36, 19.772], [5.31, 0.733, 18.282], [5.317, 1.902, 21.958], [8.817, 3.274, 23.43], [1.814, 8.526, 23.428], [5.316, 0.466, 23.485], [1.817, 0.468, 23.486], [3.566, 0.787, 21.666], [7.066, 3.31, 21.474], [-0.29, 10.381, 18.592], [6.879, 3.699, 19.425], [5.362, 3.06, 16.108], [0.226, 3.442, 19.317], [3.692, 8.382, 19.188], [4.187, 4.3, 17.222], [8.823, 2.442, 19.671], [0.066, 9.815, 23.057], [7.067, 9.814, 23.055], [8.817, 0.464, 23.486], [6.748, 2.79, 14.243], [1.467, 0.466, 16.164], [5.54, 0.819, 16.216], [1.763, 0.818, 18.114], [6.754, 9.285, 14.85], [7.067, 0.785, 21.668], [5.024, 3.552, 13.159], [4.846, 9.402, 15.547], [8.815, 8.523, 23.424], [0.186, 8.649, 19.37], [2.022, 4.624, 19.262], [7.068, 4.568, 23.054], [5.256, 2.063, 19.906], [8.815, 5.717, 23.484], [9.472, 9.987, 13.152], [0.067, 4.566, 23.061], [1.79, 2.127, 19.837], [5.315, 3.277, 23.426], [6.351, 2.598, 17.804], [0.067, 0.783, 21.667], [0.068, 6.032, 21.668], [1.815, 3.277, 23.431], [8.818, 7.151, 21.955], [3.558, 8.562, 21.472], [4.113, 9.511, 17.453], [3.565, 6.036, 21.667], [8.616, 2.874, 16.842], [4.557, 4.649, 14.751], [7.311, 10.614, 18.726], [7.952, 0.866, 13.626], [3.891, 10.022, 13.947], [8.775, 6.273, 17.221], [5.146, 9.792, 19.683], [9.449, 2.016, 14.642], [8.378, 3.662, 15.325], [8.893, 7.76, 15.575], [0.274, 2.192, 17.799], [3.371, 1.111, 13.316], [1.376, 3.272, 15.224], [1.556, 6.152, 18.194], [7.883, 5.256, 18.774], [3.547, 1.828, 17.94], [9.512, 8.402, 12.349], [4.082, 2.167, 14.565], [1.864, 5.719, 15.907], [3.792, 5.845, 16.09], [3.271, 6.786, 17.795], [4.51, 7.38, 15.544], [6.998, 4.62, 15.949], [8.843, 2.217, 12.152], [0.764, 1.594, 14.964], [0.557, 7.443, 12.474]]}, "run_times": ["melt and quench of 2 cells with the learned potential PET-MAD, 64 runs (168 atoms): 2,931 to 5,860 s each on 4 vCPUs (AMD EPYC).", "r²SCAN relaxation, 128 runs (168 atoms): 215 to 11,271 s each on 16 vCPUs (AMD EPYC, Intel Xeon).", "HSE06 single point, 4 runs (168 atoms): 455 to 694 s each on 16 vCPUs (AMD EPYC)."]}